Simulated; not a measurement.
{"formula": "Na4SrSb2", "space_group": "R-3m", "property": "orbital make-up of the electronic states", "method": {"name": "r²SCAN+rVV10, with Löwdin's projections of the states", "program": "our DFT code", "known_error": "In our tests on 61 crystals, our DFT code and VASP agreed within 0.05 eV on a centre and 1 point on a share nine times in ten, but another choice of orbitals often changes a share by 10 to 60% of itself, and typically moves a centre by 0.1 eV, or by 0.3 for an early metal's d and 0.7 for a metal's p."}, "notes": ["Our DFT code projects the states on free atoms' orbitals, made orthogonal by Löwdin's method, and our own script averages over energy, so counts and shares are approximate.", "A shell's centre is the mean energy of the middle 80% of its filled states, over all its element's atoms, and its marks are the means around their 10% and 90% points. Its count includes its share of the bonds, so a formally empty shell has one too.", "Energies are from the valence-band top, and states are counted down to −17 eV. A shell may have gaps between its marks, so its centre is a mean and needn't be a level. Weight in a distant band can pull a mark far out, and the centre too.", "The shares of the highest filled and the lowest empty state are means over any states that are degenerate with them. Those within 0.3 eV can differ, since a flatter band nearby can outweigh that state.", "The empty d shell of Sr is projected on for the shares, and not for the counts.", "The d shell of Sr is wide enough to take in part of the neighbours' states, so its weight in the filled states can be too high.", "These states are calculated without spin–orbit coupling, which would split Sb 5p.", "The remaining notes are on the crystal's structure and ground state.", "The gap in r²SCAN+rVV10 is typically 20 to 30% too narrow, by our tests.", "With spin–orbit coupling a gap in r²SCAN+rVV10 is usually too narrow, so it needn't be nearer the real one than the gap without."], "caution": "Some of these results are doubtful; see the notes after them.", "structure": {"cell": {"a": 5.233, "c": 26.063}, "sites": [["Na", "6c", 0, 0, 0.1372], ["Na", "6c", 0, 0, 0.4066], ["Sr", "3a", 0, 0, 0], ["Sb", "6c", 0, 0, 0.2587]], "relaxed_in": "r²SCAN+rVV10", "starting_structure": "a calculated one from the Alexandria database"}, "values": {"filled_shells": {"Sb 5s": {"electrons_per_atom": 1.7, "centre_eV": -8.11, "lower_mark_eV": -8.3, "upper_mark_eV": -7.4}, "Sb 5p": {"electrons_per_atom": 4.8, "centre_eV": -1.21, "lower_mark_eV": -2.2, "upper_mark_eV": -0.5}}, "shares_within_0.3_eV_of_the_valence_band_top_percent": {"Sb 5p": 93, "Sr 4d": 3, "the rest": 4}, "shares_within_0.3_eV_of_the_conduction_band_bottom_percent": {"Sb 5s": 20, "Sr 4d": 9, "Sb 5p": 8, "the rest": 63}, "shares_of_the_highest_filled_state_percent": {"Sb 5p": 96, "Sb 5s": 1, "the rest": 3}, "shares_of_the_lowest_empty_state_percent": {"Sb 5s": 37, "Sb 5p": 3, "the rest": 60}}, "ground_state": {"method": "r²SCAN+rVV10", "program": "our DFT code", "energy_above_hull_meV_per_atom": 29, "magnetic_order": "none"}, "notes_on_the_results": {"notes": ["The rest of the states lies in shells that aren't named, such as most elements' outer s, or in no orbital, as between the atoms. At the conduction-band bottom it is so large that the named shells are a poor description. Most metals' empty p shells aren't projected on, so their neighbours' counts and shares take in part of that weight."]}, "run_times": {"this_property": ["Our DFT code, r²SCAN+rVV10 single point with density of states, 2 runs (7 atoms, 6×6×6 k-mesh, 13×13×13 k-mesh for the density of states): 26 to 30 s each on 16 vCPUs (Intel Xeon).", "Of these, the runs added for the analysis of the shells (methods run: r²SCAN+rVV10) used 6.9 vCPU-minutes.", "Of these, the runs added for the analysis of the band edges (methods run: r²SCAN+rVV10) used 8.0 vCPU-minutes.", "A calculation may also rest on runs that weren't added for it."]}}